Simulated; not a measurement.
{"material": "amorphous Zr₇₂Ta₂₈ oxide", "family": "optical oxide films and glasses", "design": {"base": "Zr", "second": "Ta", "second_percent": 28, "third": null, "third_percent": 0, "fourth": null, "fourth_percent": 0}, "nominal_atomic_percent": {"O": 68.15, "Ta": 8.92, "Zr": 22.93}, "method": "One cell of this glass, which learned potentials quenched from the melt and DFT then relaxed. One cell's values scatter about the glass's. Springs kept the hot anions from pairing. So fast a quench leaves more disorder than a real glass has, and the composition may really crystallise or unmix. VASP then calculated the cells in r²SCAN+rVV10 at one k-point, without spin. A cell counts as relaxed if no force is over 0.15 eV/Å. A learned potential proposes how the ions follow a strain or a field, and directions in which it slides are pinned. That can leave one cell's modulus a fifth too high. The moduli are Voigt's averages, an upper bound. Neighbours are counted within 1.32 times the cation's usual distance to its three nearest anions, and their means are over the cations. The mean bond length averages each kind of bond's median. The formation energy is from the elements' crystals and molecules, whose runs had their own cutoff and k-meshes, with no correction. The electrons' responses are plain r²SCAN's. The spectrum is of independent electrons on a finer mesh, with the empty bands raised by HSE06's shift. Tauc's line is fitted where α is 30,000 to 200,000 per cm, and no gap is given where it ends well below the cells' lowest transitions. The index is at 633 nm, from ε∞ in a finite field, with that spectrum's dispersion.", "check_against_measurements": {"summary": "Against measurements on dense films and bulk glasses of oxides and oxynitrides, this method's mean error, and its root-mean-square error in a change, were: density 1% low and 5% (45 cases); Young's modulus 18% low and 21% (29 cases); index 1% high and 3% (34 cases); dielectric constant κ 3% low and 37% (76 cases); Tauc gap 13% low and 23% (31 cases, and 1 with no value). Over amorphous materials of all sorts, they were 1% high and 2% for 50 bond lengths, and 1% high and 13% for 53 coordination numbers. No formation energy or thermal conductivity was compared.", "properties": {"density": {"bar": "met", "least_change_taken_as_resolved": "12%"}, "Young's modulus": {"bar": "missed, with an error in a change of 21% (23% among films), against a bar of 11% and 64% for predicting no change", "least_change_taken_as_resolved": "26%"}, "refractive index": {"bar": "missed, with an error in a change of 4.1% among films, against a bar of 3.5% and 19% for predicting no change", "least_change_taken_as_resolved": "7%"}, "dielectric constant κ": {"bar": "missed, with an error in a change of 37% (45% among films), against a bar of 15% and 90% for predicting no change", "least_change_taken_as_resolved": "57%"}, "Tauc gap": {"bar": "missed, with an error in a change of 23%, against a bar of 9% and 39% for predicting no change", "least_change_taken_as_resolved": "26%"}, "mean bond length": {"bar": "missed, with an error in a change of 2.7% among films, against a bar of 2% and 22% for predicting no change", "least_change_taken_as_resolved": "4%"}, "mean coordination number": {"bar": "missed, with an error in a change of 13% (15% among films), against a bar of 10% and 69% for predicting no change", "least_change_taken_as_resolved": "17%"}}}, "known_limit": "In the comparison with measurements, five of nine films with much La or Zr had a calculated κ of 1.6 to 1.8 times the measured one, though two of LaLuO₃ had a third too little. So a rise in κ that comes from adding either may not be real.", "atoms_in_the_cell": {"O": 71, "Ta": 10, "Zr": 23}, "density_g_per_cm3": 6.426, "youngs_modulus_gpa": 97.843, "mean_coordination": 6.485, "mean_bond_length_angstrom": 2.099, "formation_energy_ev_per_atom": -3.434, "static_dielectric_constant": 24.529, "refractive_index": 2.19, "tauc_gap_ev": 4.749, "bulk_modulus_gpa": 118.712, "shear_modulus_gpa": 35.902, "electronic_dielectric_constant": 4.615, "hse06_gap_between_levels_at_gamma_ev": 4.578, "failures": [], "structure_from_the_learned_potential": {"cubic_cell_side_angstrom": 10.954, "positions_angstrom": {"O": [[6.718, 6.221, 8.913], [4.749, 2.735, 4.148], [4.742, 8.599, 6.19], [0.9, 1.247, 0.527], [0.865, 4.892, 8.578], [0.014, 3.662, 10.818], [4.6, 3.115, 6.643], [7.486, 3.589, 10.897], [0.136, 9.894, 9.912], [10.814, 7.726, 2.922], [7.318, 7.623, 6.557], [2.192, 5.845, 10.446], [1.981, 3.062, 3.507], [6.088, 5.517, 3.991], [4.735, 9.323, 1.864], [4.835, 5.262, 0.293], [4.442, 2.73, 9.422], [3.755, 4.946, 4.711], [4.212, 7.85, 10.65], [6.934, 9.359, 0.502], [9.329, 1.56, 0.054], [4.137, 5.722, 8.617], [3.325, 9.242, 4.282], [2.103, 5.176, 1.858], [5.134, 6.076, 6.24], [6.12, 8.763, 9.117], [9.705, 9.094, 5.512], [2.071, 8.076, 1.369], [7.32, 6.663, 0.985], [2.978, 10.395, 0.333], [5.833, 3.364, 1.897], [7.171, 4.584, 6.534], [9.587, 4.192, 6.945], [6.656, 0.67, 9.54], [5.119, 0.779, 0.709], [8.129, 4.8, 2.534], [9.29, 1.616, 5.715], [2.202, 7.081, 4.353], [1.952, 6.04, 6.719], [9.571, 10.202, 1.114], [8.25, 8.561, 2.858], [10.335, 6.806, 6.907], [9.908, 0.34, 3.766], [7.592, 10.334, 4.603], [3.265, 2.545, 1.035], [4.374, 6.585, 2.465], [9.74, 7.55, 0.335], [1.66, 0.45, 5.327], [6.115, 8.239, 4.018], [8.472, 1.726, 2.377], [9.165, 2.019, 8.458], [1.059, 9.011, 6.317], [8.955, 6.792, 4.514], [9.166, 5.612, 9.348], [1.553, 3.245, 6.181], [6.86, 3.136, 8.478], [0.242, 5.34, 4.839], [0.767, 7.46, 9.272], [10.506, 10.828, 7.664], [7.266, 2.85, 4.862], [10.299, 5.333, 1.41], [3.971, 0.595, 6.384], [3.164, 8.127, 8.018], [3.394, 0.828, 3.189], [8.856, 8.182, 8.651], [6.263, 0.721, 3.089], [1.665, 1.544, 8.964], [10.683, 2.686, 2.359], [0.849, 10.335, 2.296], [4.188, 0.052, 9.054], [6.92, 1.241, 6.824]], "Ta": [[3.308, 6.707, 0.837], [5.54, 4.242, 5.342], [10.38, 0.718, 1.887], [8.018, 1.19, 4.128], [2.344, 6.473, 8.512], [4.84, 1.854, 2.251], [0.502, 4.659, 6.715], [7.834, 2.015, 9.847], [8.046, 2.775, 6.783], [7.933, 8.36, 4.899]], "Zr": [[5.199, 1.456, 7.889], [7.631, 7.796, 10.241], [1.416, 3.277, 1.395], [3.068, 1.232, 10.381], [10.868, 0.969, 9.475], [10.647, 8.758, 8.091], [5.461, 4.485, 9.547], [3.011, 2.08, 5.098], [8.479, 6.072, 7.503], [10.836, 5.671, 10.344], [2.886, 9.972, 2.432], [4.42, 7.144, 4.58], [0.192, 7.476, 4.922], [10.734, 10.933, 5.657], [0.189, 8.902, 0.824], [6.565, 9.657, 2.525], [3.06, 9.731, 6.185], [5.032, 9.812, 10.613], [9.143, 3.596, 1.321], [5.272, 7.453, 7.785], [9.077, 6.713, 2.348], [6.116, 5.326, 1.989], [2.028, 5.091, 3.856]]}}, "structure_relaxed_by_dft": {"cubic_cell_side_angstrom": 10.923, "positions_angstrom": {"O": [[6.683, 6.182, 8.874], [4.672, 2.658, 4.185], [4.78, 8.605, 6.183], [0.919, 1.259, 0.474], [0.836, 4.944, 8.581], [10.838, 3.602, 10.727], [4.696, 3.198, 6.747], [7.444, 3.554, 10.904], [0.237, 10.015, 9.738], [10.883, 7.58, 3.104], [7.286, 7.595, 6.584], [2.146, 5.835, 10.416], [1.885, 3.129, 3.497], [6.089, 5.52, 3.996], [4.736, 9.284, 1.825], [4.87, 5.271, 0.276], [4.434, 2.694, 9.447], [3.74, 4.898, 4.663], [4.142, 7.827, 10.533], [6.93, 9.328, 0.495], [9.292, 1.504, 0.032], [4.067, 5.726, 8.601], [3.374, 9.234, 4.272], [2.194, 5.139, 1.796], [5.096, 6.043, 6.241], [6.117, 8.717, 9.103], [9.66, 9.063, 5.611], [2.091, 8.002, 1.392], [7.379, 6.667, 1.018], [2.904, 10.298, 0.299], [5.773, 3.37, 1.97], [7.179, 4.579, 6.494], [9.564, 4.18, 6.96], [6.595, 0.641, 9.525], [5.015, 0.785, 0.688], [8.149, 4.792, 2.549], [9.244, 1.657, 5.617], [2.278, 7.086, 4.45], [1.908, 6.045, 6.718], [9.603, 10.078, 0.933], [8.303, 8.523, 2.893], [10.298, 6.812, 6.958], [9.809, 0.264, 3.676], [7.556, 10.304, 4.606], [3.218, 2.57, 1.063], [4.38, 6.577, 2.461], [9.893, 7.464, 0.428], [1.612, 0.406, 5.212], [6.132, 8.211, 4.008], [8.377, 1.708, 2.323], [9.107, 2.045, 8.426], [1.068, 9.023, 6.319], [8.919, 6.731, 4.585], [9.101, 5.696, 9.387], [1.525, 3.142, 6.243], [6.846, 3.13, 8.464], [0.289, 5.284, 4.869], [0.761, 7.564, 9.329], [10.468, 10.912, 7.579], [7.164, 2.83, 4.845], [10.397, 5.203, 1.497], [3.905, 0.652, 6.369], [3.127, 8.151, 7.941], [3.291, 0.826, 3.134], [8.85, 8.271, 8.693], [6.202, 0.683, 3.046], [1.716, 1.655, 8.908], [10.628, 2.56, 2.327], [0.846, 10.263, 2.188], [4.14, 0.025, 9.015], [6.906, 1.225, 6.817]], "Ta": [[3.345, 6.645, 0.815], [5.505, 4.204, 5.32], [10.327, 0.62, 1.807], [7.936, 1.178, 4.079], [2.299, 6.519, 8.512], [4.765, 1.849, 2.257], [0.516, 4.608, 6.714], [7.779, 1.99, 9.833], [8.011, 2.78, 6.753], [7.927, 8.314, 4.923]], "Zr": [[5.17, 1.448, 7.865], [7.624, 7.756, 10.208], [1.349, 3.276, 1.391], [3.04, 1.22, 10.386], [10.862, 1.138, 9.379], [10.602, 8.842, 8.033], [5.413, 4.459, 9.462], [2.869, 2.039, 5.007], [8.445, 6.048, 7.491], [10.802, 5.667, 10.362], [2.878, 9.868, 2.421], [4.451, 7.121, 4.585], [0.248, 7.425, 5.052], [10.648, 10.923, 5.583], [0.359, 8.921, 0.535], [6.582, 9.589, 2.501], [3.08, 9.713, 6.188], [5.005, 9.78, 10.561], [9.101, 3.537, 1.334], [5.239, 7.439, 7.77], [9.186, 6.684, 2.407], [6.155, 5.322, 1.996], [2.046, 5.175, 3.777]]}}, "run_times": ["melt and quench on the learned potential PET-MAD-S 1.6 (with VASP's single points, to correct its pressure), 6 runs (97 to 104 atoms): 5,310 to 10,799 s each on 4 vCPUs (AMD EPYC).", "r²SCAN+rVV10 relaxation in VASP, 6 runs (97 to 104 atoms): 208 to 1,345 s each on 16 vCPUs (AMD EPYC, Intel Xeon).", "r²SCAN response to a field in VASP, 4 runs (97 to 104 atoms): 1,460 to 1,926 s each on 16 vCPUs (AMD EPYC).", "r²SCAN+rVV10 force constants in VASP, 4 runs (97 to 104 atoms): 426 to 750 s each on 16 vCPUs (AMD EPYC, Intel Xeon).", "r²SCAN+rVV10 elastic constants in VASP, 6 runs (97 to 104 atoms): 705 to 1,353 s each on 16 vCPUs (AMD EPYC).", "HSE06 levels in VASP, 4 runs (97 to 104 atoms): 166 to 321 s each on 16 vCPUs (AMD EPYC, Intel Xeon).", "r²SCAN optical spectrum in VASP, 4 runs (97 to 104 atoms): 562 to 1,155 s each on 16 vCPUs (AMD EPYC, Intel Xeon)."]}